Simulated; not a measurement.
{"formula": "Y2HfAs3", "space_group": "I4/mmm", "property": "plasma frequency and Fermi velocity", "method": {"name": "r²SCAN", "program": "The DFT code and BoltzTraP2 26.3.1", "known_error": "In our tests on 28 metals, its plasma frequencies missed the measured ones by 13% in the median and were mostly too high, most of all in the magnets Fe and FeSn, at 1.7 and 2.6 times the measured."}, "notes": ["BoltzTraP2 interpolated the bands from 157 irreducible k-points. The sums over the Fermi surface are at 300 K, without spin–orbit coupling. The plasma frequency is Drude's, unscreened. All electrons are taken to have one mean free path λ, which isn't calculated. Correlations that make electrons heavier are left out."], "structure": {"cell": {"a": 4.013, "c": 16.936}, "sites": [["Y", "4e", 0, 0, 0.3328], ["Hf", "2a", 0, 0, 0], ["As", "2b", 0, 0, 0.5], ["As", "4e", 0, 0, 0.1607]], "relaxed_in": "r²SCAN", "starting_structure": "a calculated one from the Alexandria database"}, "values": {"plasma_frequency_eV": 4.28, "rms_fermi_velocity_1e5_m_per_s": 7.92, "resistivity_times_mean_free_path_1e-16_ohm_m2": 21.9, "lowest_plasma_frequency_eV": 4.2, "highest_plasma_frequency_eV": 4.43, "resistivity_times_mean_free_path_along_best_axis_1e-16_ohm_m2": 21.5, "resistivity_times_mean_free_path_along_worst_axis_1e-16_ohm_m2": 22.6}, "ground_state": {"method": "r²SCAN", "program": "dft", "energy_above_hull_meV_per_atom": 51, "magnetic_order": "none"}, "notes_on_the_results": {"notes": ["The plasma frequency is 4.20 eV in the ab plane and 4.43 along c, with a root mean square of 4.28. On their own k-mesh, these sums have 0.25 states per eV and atom at the Fermi level.", "The resistivity times λ is 21.5 × 10⁻¹⁶ Ω m² in the ab plane and 22.6 along c, with a harmonic mean of 21.9."]}, "run_times": {"this_property": ["r²SCAN single point with band energies, 2 runs (6 atoms, 400 k-points): 19 s (bands at 60 k-points) and 28 s (bands at 157 k-points) on 4 vCPUs (Intel Xeon).", "r²SCAN single point with band energies (6 atoms, 400 k-points, bands at 320 k-points): 18 s on 16 vCPUs (Intel Xeon).", "BoltzTraP2, band interpolation and Boltzmann transport, 2 runs (6 atoms, 5 bands): 9 s (157 irreducible k-points) and 10 s (60 irreducible k-points) on 4 vCPUs (AMD EPYC).", "Together these used 9.2 vCPU-minutes."]}}